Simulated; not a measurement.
{"formula": "CoPd2", "space_group": "Immm", "property": "Bader charges", "method": {"name": "r²SCAN, with Bader's analysis of the density", "program": "our DFT code", "known_error": "In our tests on over 100 crystals, our DFT code's and VASP's mean charges of an element differed by 0.01 e in the median, and by about 0.3 e at most, in perchlorates, where our DFT code's match a calculation with all the electrons."}, "notes": ["A Bader charge is not an oxidation state: in a salt it's usually smaller, and in an alloy it also counts how the atoms share the space.", "Our own script averages the atoms' charges, and gives any maximum of the density on a bond between two like atoms of a non-metal or metalloid to those atoms.", "Electrons between the atoms, as in an electride, count as an atom's unless the density has a maximum there.", "The remaining notes are on the crystal's structure and ground state.", "r²SCAN puts the magnetic metals Cr, Fe and Co too low in energy beside many of their compounds, so one that has been made can seem unstable, most of all where that element is among its competing phases.", "r²SCAN can give a metal moments that are too large, or that the real one lacks, and can choose the wrong order."], "caution": "The crystal's structure or ground state is in some doubt; see the notes after the results.", "structure": {"cell": {"a": 2.7, "b": 3.754, "c": 8.209}, "sites": [["Co", "2a", 0, 0, 0], ["Pd", "4i", 0, 0, 0.3388]], "relaxed_in": "r²SCAN", "starting_structure": "a calculated one, made by putting other elements into a structure from the Materials Project or the Crystallography Open Database and relaxing it with the learned potential PET-OMat"}, "values": {"mean_charges_e": {"Co": 0.51, "Pd": -0.26}, "mean_basin_volumes_Å3": {"Co": 11.0, "Pd": 15.3}}, "ground_state": {"method": "r²SCAN", "program": "our DFT code", "energy_above_hull_meV_per_atom": 32, "magnetic_order": "ferromagnetic"}, "notes_on_the_results": {"notes": ["The remaining notes are on the crystal's structure and ground state.", "The crystal lies 32 meV per atom above another structure of this formula, one from Alexandria in space group I4/mmm."]}, "run_times": {"this_property": ["Our DFT code, r²SCAN single point with Bader charges (3 atoms, 5,184 k-points, spin-polarised): 39 s on 16 vCPUs (AMD EPYC)."]}}